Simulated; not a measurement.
{"formula": "Sr3MgPdO6", "space_group": "R-3c", "property": "Seebeck coefficient against doping and temperature", "of": {"carriers": "holes"}, "method": {"name": "Boltzmann equation at a constant relaxation time, on r²SCAN's bands with spin–orbit coupling", "program": "The DFT code and BoltzTraP2 26.3.1", "known_error": "In our only tests with gaps over 1 eV in r²SCAN, on three oxides and TiCoSb, whose gaps reach 2.2 eV, it fell short of all 14 measured coefficients, typically by a third."}, "notes": ["BoltzTraP2 interpolated the bands from 66 k-points that symmetry leaves distinct, and misses further points near the edges by about 1 meV.", "Each mass is that of one parabolic band with as many holes and the same conductivity or Seebeck coefficient.", "The values without an axis are for grains of all orientations side by side.", "While one sign of carrier conducts, the coefficient depends on how the relaxation time changes with energy, and not on its length. The second set of values has scattering in proportion to the density of states, which in doped crystals missed measurements by more, nearly always falling short, and sometimes had the wrong sign.", "Doping only moves the Fermi level in the static crystal's bands, which is crude at 10²¹ per cm³. Phonon drag and polarons are left out, and whether the crystal can be so doped or so heated isn't calculated.", "The remaining notes are on the crystal's structure and ground state.", "In our tests on compounds of Rh, Ir, Pd, Pt or Au with oxygen or a halogen, the gap in r²SCAN was typically 30 to 50% narrower than HSE06's, which may itself be too wide."], "caution": "Some of these results are doubtful; see the notes after them.", "values": {"net_doping_per_cm3": [1e+18, 1e+19, 1e+20, 1e+21], "seebeck_coefficient_microvolt_per_K": {"300 K": [718, 520, 322, 128], "600 K": [778, 579, 381, 183], "900 K": [822, 623, 425, 228]}, "seebeck_coefficient_with_scattering_by_density_of_states_microvolt_per_K": {"300 K": [664, 466, 270, 86], "600 K": [742, 544, 346, 150], "900 K": [790, 592, 394, 198]}, "seebeck_coefficient_by_axis_microvolt_per_K": {"a": {"300 K": [704, 506, 308, 111], "600 K": [766, 567, 369, 171], "900 K": [814, 616, 418, 222]}, "c": {"300 K": [736, 538, 340, 147], "600 K": [790, 592, 393, 194], "900 K": [829, 630, 432, 234]}}, "conductivity_over_relaxation_time_1e18_per_ohm_m_s": {"300 K": [0.0079, 0.079, 0.78, 6.5], "600 K": [0.0045, 0.045, 0.44, 3.9], "900 K": [0.003, 0.03, 0.29, 2.7]}, "conductivity_over_relaxation_time_by_axis_1e18_per_ohm_m_s": {"a": {"300 K": [0.0066, 0.066, 0.65, 5.1], "600 K": [0.0034, 0.034, 0.33, 2.8], "900 K": [0.0021, 0.021, 0.21, 1.9]}, "c": {"300 K": [0.01, 0.1, 1.0, 9.4], "600 K": [0.0067, 0.067, 0.66, 6.0], "900 K": [0.0046, 0.046, 0.46, 4.2]}}, "fermi_level_below_the_valence_band_top_eV": {"300 K": [-0.16, -0.1, -0.04, 0.03], "600 K": [-0.38, -0.26, -0.14, -0.01], "900 K": [-0.62, -0.44, -0.26, -0.08]}, "conductivity_mass_in_electron_masses": {"300 K": [3.6, 3.6, 3.6, 4.3], "600 K": [6.3, 6.3, 6.4, 7.3], "900 K": [9.5, 9.5, 9.6, 11]}, "seebeck_mass_in_electron_masses": {"300 K": [5.7, 5.7, 5.6, 4.9], "600 K": [4.5, 4.5, 4.5, 4.1], "900 K": [4.2, 4.2, 4.2, 4.1]}, "highest_power_factor_over_relaxation_time_1e10_W_per_m_K2_s": {"300 K": 12, "600 K": 13, "900 K": 14}, "doping_at_that_power_factor_per_cm3": {"300 K": 5e+20, "600 K": 9e+20, "900 K": 1e+21}, "seebeck_coefficient_at_that_power_factor_microvolt_per_K": {"300 K": 186, "600 K": 196, "900 K": 228}, "gap_of_these_bands_eV": 2.62}, "structure": {"cell": {"a": 9.635, "c": 11.014}, "sites": [["Sr", "18e", 0.3667, 0, 0.25], ["Mg", "6a", 0, 0, 0.25], ["Pd", "6b", 0, 0, 0], ["O", "36f", 0.0218, 0.1726, 0.3851]], "relaxed_in": "r²SCAN", "starting_structure": "a guess, made by putting other elements into another crystal's structure, and relaxing or resizing it with learned potentials"}, "ground_state": {"method": "r²SCAN", "program": "dft", "energy_above_hull_meV_per_atom": 0, "magnetic_order": "none"}, "notes_on_the_results": {"notes": ["The bands have a gap of 2.62 eV, against a gap of 2.64 eV without spin–orbit coupling.", "Within 0.3 eV of their top, the valence bands have maxima at the zone-boundary point k = (0.5, 0.5, 0) (3 valleys), at Γ (one valley, 0.01 eV lower), at the zone-boundary point k = (0, 1, 0.5) (one valley, 0.14 eV lower) and at a point near k = (0.02, 0.38, 0.13) (6 valleys, 0.15 eV lower). Here k is in the reciprocal axes of the conventional cell. Valleys with a barrier of under 15 meV between them count as one.", "The highest power factor is sought among the dopings of 10¹⁷ to 10²¹ per cm³ that give the coefficient the carriers' own sign, and leave the Fermi level within 0.5 eV of the gap. At 900 K it is still rising at one of those limits."]}, "run_times": {"this_property": ["r²SCAN+SOC single point with band energies, 2 runs (22 atoms, 32 k-points): 25 s (bands at 23 k-points) and 29 s (bands at 75 k-points) on 16 vCPUs.", "BoltzTraP2, band interpolation and Boltzmann transport (22 atoms, 21 bands, 66 irreducible k-points): 4 s on 4 vCPUs (Intel Xeon).", "BoltzTraP2, band interpolation and search for valleys (22 atoms, 21 bands, 66 irreducible k-points): 2 s on 4 vCPUs (Intel Xeon).", "Together these used 15 vCPU-minutes."]}}